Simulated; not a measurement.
{"formula": "Ir", "space_group": "Fm-3m", "property": "lattice thermal conductivity", "of": {"temperature_K": 600}, "method": {"name": "the phonons' Boltzmann equation with three-phonon, four-phonon and isotope scattering but none by electrons, and wave-like tunnelling between branches, on forces from r²SCAN", "program": "The DFT code, phono3py 4.13 and FourPhonon 1.3, with our own scripts for the force constants", "known_error": "In our test on six metals, against the lattice's part in published calculations that have the electrons' scattering, three came within 15% and three were about 2 to 4 times too high, and four carbides and nitrides that we checked for their high values were 4 to 9 times too high."}, "notes": ["The conductivity is a mean over directions, for the perfect lattice as it is at 0 K, whether or not that survives to this temperature.", "The force constants were fitted to the forces in 66 randomly displaced supercells.", "In r²SCAN the crystal has no gap, or one of under 0.1 eV. Heat that electrons carry, which is most of a good metal's, is left out, and so is their scattering of phonons. In our test, InAs, InSb and black phosphorus, whose calculated gaps are under 0.1 eV, came within 13% of their measured conductivities. Cu, TiC and θ-TaN came within 15% of the lattice's part in published calculations that have that scattering, but W was 4 times as high. Al was about 2 to 3.5 times as high as published even without it.", "The strongest bonds set the cubic forces' share, which says little of a loosely held atom.", "The carriers' medians are weighted by the heat that each mode carries, and that of the free path needn't be the product of the other two. These medians follow whichever modes still carry the heat, so more scattering can raise them.", "Branches are counted from the lowest at each wavevector.", "The phonons' mesh has 29,791 wavevectors, and a listed mode's share of the heat is that of all its equivalent wavevectors together. The modes nearest Γ also stand for the longer waves that the mesh misses, so their shares, and those of the lowest frequencies, depend on the mesh. The four-phonon rates are sampled at random, so the lifetime and share of a mode that is scattered mostly that way can be far off.", "The grains' walls are taken to scatter every phonon.", "The heat capacity and the diffusivity too are the vibrations' alone.", "The supercells' electrons are smeared by 0.2 eV, which weakens any anomaly that comes from the Fermi surface.", "Wavevectors q are in the reciprocal axes of the conventional cell.", "The values leave out spin–orbit coupling."], "caution": "Some of these results are doubtful; see the notes after them.", "values": {"conductivity_W_per_m_K": 19, "isotopically_pure_conductivity_W_per_m_K": 20, "conductivity_in_100_nm_grains_W_per_m_K": 15, "lattice_thermal_diffusivity_mm2_per_s": 6.7, "isochoric_heat_capacity_MJ_per_m3_K": 2.89, "heat_carriers": {"median_free_path_nm": 23, "median_speed_km_per_s": 2.1, "median_lifetime_ps": 9.2, "percent_of_heat_capacity_that_carries_half_the_heat": 9.3}, "frequency_below_which_heat_is_carried_cm-1": {"50%": 118, "90%": 151}, "percent_of_heat_by_frequency_cm-1": {"0 to 40": 5, "40 to 60": 3, "60 to 80": 5, "80 to 100": 13, "100 to 120": 28, "120 to 140": 28, "140 to 160": 12, "160 to 180": 6, "over 180": 1}, "percent_of_heat_by_branch": {"1": 31, "2": 35, "3": 34}, "modes_that_carry_the_most_heat": [{"branch": 3, "at": "q = (2/31, 0, 0)", "equivalent_wavevectors": 6, "frequency_cm-1": 30, "speed_km_per_s": 5.3, "lifetime_ps": 93, "percent_of_heat": 1.3}, {"branch": 3, "at": "q = (6/31, 4/31, 2/31)", "equivalent_wavevectors": 48, "frequency_cm-1": 107, "speed_km_per_s": 4.2, "lifetime_ps": 23, "percent_of_heat": 1.1}, {"branch": 3, "at": "q = (7/31, 3/31, 1/31)", "equivalent_wavevectors": 48, "frequency_cm-1": 108, "speed_km_per_s": 4.1, "lifetime_ps": 22, "percent_of_heat": 1.1}, {"branch": 3, "at": "q = (5/31, 3/31, 3/31)", "equivalent_wavevectors": 24, "frequency_cm-1": 97, "speed_km_per_s": 4.6, "lifetime_ps": 32, "percent_of_heat": 1.0}, {"branch": 3, "at": "q = (1/31, 1/31, 1/31)", "equivalent_wavevectors": 8, "frequency_cm-1": 28, "speed_km_per_s": 5.7, "lifetime_ps": 39, "percent_of_heat": 0.9}, {"branch": 3, "at": "q = (7/31, 1/31, 1/31)", "equivalent_wavevectors": 24, "frequency_cm-1": 101, "speed_km_per_s": 4.5, "lifetime_ps": 28, "percent_of_heat": 0.8}, {"branch": 3, "at": "q = (7/31, 5/31, 1/31)", "equivalent_wavevectors": 48, "frequency_cm-1": 118, "speed_km_per_s": 3.6, "lifetime_ps": 17, "percent_of_heat": 0.7}, {"branch": 3, "at": "q = (5/31, 3/31, 1/31)", "equivalent_wavevectors": 48, "frequency_cm-1": 87, "speed_km_per_s": 4.6, "lifetime_ps": 9.1, "percent_of_heat": 0.6}], "heat_capacity_weighted_anharmonic_linewidth_percent_of_frequency": 0.69, "cubic_forces_at_classical_thermal_displacements_percent_of_harmonic": 21, "four_phonon_percent_of_heat_carrying_phonons_scattering": 48, "tunnelling_percent_of_conductivity": 0}, "structure": {"cell": {"a": 3.844}, "sites": [["Ir", "4a", 0, 0, 0]], "relaxed_in": "r²SCAN", "starting_structure": "a measured one from the Crystallography Open Database"}, "ground_state": {"method": "r²SCAN", "program": "dft", "energy_above_hull_meV_per_atom": 0, "magnetic_order": "none"}, "notes_on_the_results": {"notes": ["Its phonons live so long that scattering by electrons, which is left out, may well dominate. So the conductivity may be several times too high, and fall too fast with temperature.", "The conductivity would be 13% lower in the relaxation-time approximation.", "No value is given without four-phonon scattering, since it came out over three times as high or unphysical, as can happen where a mode has almost no three-phonon decay on the mesh.", "A separate calculation of its harmonic spectrum, by frozen waves, found no imaginary mode at its own wavevectors.", "The remaining notes are on the crystal's structure and ground state.", "Learned potentials relaxed some other structures of this formula and put them higher, and DFT didn't calculate them, so one may still be lower."]}, "run_times": {"this_property": ["Drawing of randomly displaced supercells: 1 s on 4 vCPUs (AMD EPYC).", "r²SCAN single point, 68 runs: from 12 s (20 atoms, 63 k-points) to 2.0 min (30 atoms, 128 k-points) on 16 vCPUs, summing to 39 min.", "r²SCAN single point, 2 runs (19 atoms, 56 k-points): 57 to 58 s each on 4 vCPUs (AMD EPYC).", "phono3py and FourPhonon, phonon Boltzmann transport with three-phonon scattering and randomly sampled four-phonon processes, after a fit of force constants to given forces (1 atom, 29,791 three-phonon q-points): 4.3 min on 16 vCPUs (Intel Xeon).", "Together these used 12 vCPU-hours."]}}